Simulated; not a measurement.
{"formula": "Ru2O3F3", "space_group": "R-3", "property": "relaxed structure and formation energy", "method": {"name": "r²SCAN", "program": "dft", "known_error": "On oxides and halides in our tests, it missed measured formation enthalpies by 0.07 eV per atom and volumes by 1% on average. Its competing phases and elements may have used one too. Put on one zero, their energies agreed within 0.13 meV per atom in nine of ten, but about one magnetic run in fifty ended in another state."}, "notes": ["A learned potential took the relaxation's first steps, and DFT finished it. No distortion of lower symmetry was looked for, except any that an order of spins or orbitals brings, so the crystal may be unstable against one.", "The hull is built from a list of measured and predicted phases of these elements, in the same method. Most of those were relaxed by a learned potential and then loosely by DFT, which in a few left the potential's cell as it was.", "In our tests the cohesive energies of 22 transition metals missed by 0.4 eV per atom on average, and a compound carries its elements' errors in proportion.", "A label such as Ru1 counts that element's sites, in the structure's order.", "The formation energy is relative to hcp Ru, O₂ molecules and F₂ molecules.", "Our list of phases has no other structure of this formula, so none was compared.", "The calculation leaves out spin–orbit coupling, which is strong on Ru, and can change or remove the moments, and with them the order and any gap.", "r²SCAN can choose the wrong magnetic order, or give one to a crystal that really has none."], "caution": "Some of these results are doubtful; see the notes after them.", "structure": {"cell": {"a": 10.445, "c": 12.703}, "sites": [["Ru", "6c", 0, 0, 0.2338], ["Ru", "18f", 0.0004, 0.4964, 0.2371], ["O", "18f", 0.025, 0.8609, 0.165], ["O", "18f", 0.0351, 0.7717, 0.4637], ["F", "18f", 0.0257, 0.8622, 0.6632], ["F", "18f", 0.0387, 0.7765, 0.9627]], "relaxed_in": "r²SCAN", "before_relaxation": {"source": "a calculated one from the Alexandria database", "space_group": "R-3", "cell": {"a": 10.604, "c": 12.865}, "sites": [["Ru", "6c", 0, 0, 0.234], ["Ru", "18f", 0.0007, 0.4934, 0.2357], ["O", "18f", 0.0261, 0.8624, 0.1659], ["O", "18f", 0.0351, 0.767, 0.4643], ["F", "18f", 0.0257, 0.8635, 0.6603], ["F", "18f", 0.0361, 0.7768, 0.9634]]}}, "values": {"formation_energy_eV_per_atom": -1.49, "energy_above_hull_meV_per_atom": 23, "cohesive_energy_eV_per_atom": 4.46, "band_gap_eV": 0.13, "gap_is_direct": false, "least_direct_gap_eV": 0.25, "density_g_per_cm3": 5.1, "volume_Å3_per_atom": 12.5, "magnetic_order": "antiferromagnetic", "kind_of_order_is_decided_in_this_method": true, "net_moment_μB_per_formula_unit": 0.0, "dimensions_of_bonding": 3, "is_polar": false, "nearest_neighbours_Å": {"Ru–O": 1.82, "Ru–F": 2.03}, "neighbours": {"Ru1": "3 O at 1.82 Å and 3 F at 2.06 Å [RuO₃F₃ octahedron, uneven bonds, angles 84 to 99°]", "Ru2": "3 O (1 at 1.83, 1 at 1.84 and 1 at 1.85 Å) and 3 F (1 at 2.03 and 2 at 2.04 Å) [RuO₃F₃ octahedron, angles 84 to 97°]", "O1": "2 Ru at 1.82 and 1.85 Å (143° apart)", "O2": "2 Ru at 1.83 and 1.84 Å (146° apart)", "F1": "2 Ru at 2.03 and 2.06 Å (145° apart)", "F2": "2 Ru at 2.04 Å (145° apart)"}, "shortest_distances_of_other_pairs_Å": {"Ru–Ru": 3.49}, "lowest_mixture_of_other_formulas": [{"formula": "RuOF3", "space_group": "P2_12_12_1", "share_of_atoms": 0.625, "formation_energy_eV_per_atom": -1.704, "structure_is_by_analogy": true}, {"formula": "RuO2", "space_group": "P4_2/mnm", "share_of_atoms": 0.375, "formation_energy_eV_per_atom": -1.193, "structure_is_from": "the Materials Project"}], "energy_above_that_mixture_meV_per_atom": 23}, "notes_on_the_results": {"notes": ["Through its 3 O and 3 F, each Ru shares corners with 6 Ru (Ru–O/F–Ru 143 to 146°).", "The relaxed crystal is itself among the listed phases, one from Alexandria.", "In its magnetic order, a distortion strains the crystal by up to 0.4% and shifts atoms by up to 0.09 Å, which is averaged out in the structure that is given. Before that averaging, 1/3 of Ru2 has 3 O (1 at 1.81, 1 at 1.83 and 1 at 1.86 Å), 1/3 has 3 O (1 at 1.81, 1 at 1.84 and 1 at 1.85 Å) and 1/3 has 3 O (1 at 1.83, 1 at 1.84 and 1 at 1.88 Å).", "The band gap is indirect, from the zone-boundary point k = (0.5, 0.5, 0) to the zone-boundary point k = (0.5, 0, 0.5). The least direct gap lies at the zone-boundary point k = (0.5, 0, 0.5). Here k is in the reciprocal axes of the conventional cell.", "Without a U, the gap in r²SCAN of a compound with moments on an open d shell can be several times too narrow."]}, "run_times": {"relaxation_and_ground_state": ["The learned potential PET-MAD, first guess at the structure, which DFT may not use (32 atoms): 18 s on 4 vCPUs (AMD EPYC).", "r²SCAN single point, 46 runs: from 7 s (32 atoms, 81 k-points, light settings) to 3.8 min (32 atoms, 250 k-points, spin-polarised) on 16 vCPUs (AMD EPYC), summing to 41 min.", "r²SCAN relaxation, 15 runs: from 25 s (32 atoms, 108 k-points, 9 steps) to 6.6 min (32 atoms, 108 k-points, spin-polarised, 8 steps) on 16 vCPUs (AMD EPYC), summing to 41 min.", "r²SCAN single point, 12 runs (spin-polarised): from 21 s to 11 min (both of those: 32 atoms, 81 k-points, light settings) on 16 vCPUs (AMD EPYC), summing to 70 min.", "r²SCAN relaxation (64 atoms, 4×4×4 k-mesh, spin-polarised, 3 steps): 6.6 min on 16 vCPUs (AMD EPYC).", "r²SCAN single point with band energies, 2 runs (32 atoms, 96 k-points, spin-polarised): 93 s (bands at 15 k-points) and 2.9 min (bands at 148 k-points) on 16 vCPUs (AMD EPYC).", "Together these used 43 vCPU-hours."]}}